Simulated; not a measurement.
{"series": "Ions by the loss of OH from TeOₙ(OH)2, in the gas", "what_changes": "the number of O ligands, n", "about": "These values are gathered from the members' own records, and the series may have further members that aren't given here. A pair of members is compared in the methods that have both. The methods disagree on it if two put it in opposite orders, each by more than any stated margin, and it's otherwise too close to tell if one is within that margin. Signs are counted likewise. A percentage is null where the mean size is within the margin. Agreement between methods doesn't show that they're right.", "quantities": [{"quantity": "the threshold at 0 K of dissociative attachment, with the electron on what is lost, in eV", "methods_and_checks": ["A threshold is the least energy that an electron has to bring for the parts at rest, with no barrier or resonance calculated, and a negative one means that the step gives out energy. Single points in PySCF, in a triple-zeta basis with diffuse functions (quadruple zeta for CCSD(T)), on ωB97X-D3(BJ) structures, with a shared spin–orbit shift and, unless the value is vertical, zero-point energy. A member may never have been made. Each ion has the lowest form that any start reached. Other isomers weren't searched for, and may lie lower. Thresholds of attachment aren't checked against measurements."], "members": [{"member": "e⁻ + Te(OH)2 → Te(OH) + OH⁻", "ωB97M-V": 1.11, "PBE0-D3(BJ)": 1.19, "r²SCAN-D4": 1.16, "B2GP-PLYP-D3(BJ)": 1.07, "CCSD(T)": 1.12}, {"member": "e⁻ + TeO(OH)2 → TeO(OH) + OH⁻", "ωB97M-V": 1.45, "PBE0-D3(BJ)": 1.48, "r²SCAN-D4": 1.45, "B2GP-PLYP-D3(BJ)": 1.4, "CCSD(T)": 1.49}, {"member": "e⁻ + TeO2(OH)2 → TeO2(OH) + OH⁻", "ωB97M-V": 0.96, "PBE0-D3(BJ)": 1.01, "r²SCAN-D4": 1.0, "B2GP-PLYP-D3(BJ)": 1.06, "CCSD(T)": 1.23}], "agreement": {"margin": 0.05, "all methods": {"on_each_member's_sign": {"agree": 3, "disagree": 0}, "on_each_pair's_order": {"agree": 2, "disagree": 1}}, "PBE0-D3(BJ) against ωB97M-V": {"on_each_member's_sign": {"agree": 3, "disagree": 0}, "on_each_pair's_order": {"agree": 3, "disagree": 0}, "mean_difference": 0.0533, "mean_absolute_difference_as_percent_of_the_mean_size": 4.5, "mean_absolute_difference_in_changes_between_members_as_percent_of_their_mean_size": 10.2}, "r²SCAN-D4 against ωB97M-V": {"on_each_member's_sign": {"agree": 3, "disagree": 0}, "on_each_pair's_order": {"agree": 3, "disagree": 0}, "mean_difference": 0.03, "mean_absolute_difference_as_percent_of_the_mean_size": 2.6, "mean_absolute_difference_in_changes_between_members_as_percent_of_their_mean_size": 10.2}, "B2GP-PLYP-D3(BJ) against ωB97M-V": {"on_each_member's_sign": {"agree": 3, "disagree": 0}, "on_each_pair's_order": {"agree": 2, "disagree": 0, "too_close_to_tell": 1}, "mean_difference": 0.00333, "mean_absolute_difference_as_percent_of_the_mean_size": 5.4, "mean_absolute_difference_in_changes_between_members_as_percent_of_their_mean_size": 30.6}, "CCSD(T) against ωB97M-V": {"on_each_member's_sign": {"agree": 3, "disagree": 0}, "on_each_pair's_order": {"agree": 2, "disagree": 1}, "mean_difference": 0.107, "mean_absolute_difference_as_percent_of_the_mean_size": 9.1, "mean_absolute_difference_in_changes_between_members_as_percent_of_their_mean_size": 53.1}}}, {"quantity": "the threshold at 0 K of dissociative ionisation, in eV", "methods_and_checks": ["A threshold is the least energy that an electron has to bring for the parts at rest, with no barrier or resonance calculated, and a negative one means that the step gives out energy. Single points in PySCF, in a triple-zeta basis with diffuse functions (quadruple zeta for CCSD(T)), on ωB97X-D3(BJ) structures, with a shared spin–orbit shift and, unless the value is vertical, zero-point energy. A member may never have been made. Each ion has the lowest form that any start reached. Other isomers weren't searched for, and may lie lower. The check that follows covers only the members that are marked as within it. On 16 measured thresholds of dissociative ionisation (of halomethanes, three hydrides and three carbonyls), ωB97M-V is off by a mean of 0.25 eV (2.1%), which passes the limit of 3% that was set beforehand, as do its trends."], "members": [{"member": "e⁻ + Te(OH)2 → Te(OH)⁺ + OH + 2 e⁻", "ωB97M-V": 11.43, "PBE0-D3(BJ)": 11.35, "r²SCAN-D4": 11.32, "B2GP-PLYP-D3(BJ)": 11.35, "CCSD(T)": 11.48}, {"member": "e⁻ + TeO(OH)2 → TeO(OH)⁺ + OH + 2 e⁻", "ωB97M-V": 11.94, "PBE0-D3(BJ)": 11.88, "r²SCAN-D4": 11.82, "B2GP-PLYP-D3(BJ)": 11.73, "CCSD(T)": 11.87}, {"member": "e⁻ + TeO2(OH)2 → TeO2(OH)⁺ (rearranged) + OH + 2 e⁻", "note": "TeO2(OH)⁺ has 1 new O–O contact at a bonding distance (1.50 Å). So this value isn't comparable with an intact ion's.", "ωB97M-V": 11.96, "PBE0-D3(BJ)": 11.95, "r²SCAN-D4": 11.98, "B2GP-PLYP-D3(BJ)": 12.12, "CCSD(T)": 12.29}], "agreement": {"margin": 0.05, "all methods": {"on_each_member's_sign": {"agree": 3, "disagree": 0}, "on_each_pair's_order": {"agree": 2, "disagree": 0, "too_close_to_tell": 1}}, "PBE0-D3(BJ) against ωB97M-V": {"on_each_member's_sign": {"agree": 3, "disagree": 0}, "on_each_pair's_order": {"agree": 2, "disagree": 0, "too_close_to_tell": 1}, "mean_difference": -0.05, "mean_absolute_difference_as_percent_of_the_mean_size": 0.4, "mean_absolute_difference_in_changes_between_members_as_percent_of_their_mean_size": 13.2}, "r²SCAN-D4 against ωB97M-V": {"on_each_member's_sign": {"agree": 3, "disagree": 0}, "on_each_pair's_order": {"agree": 2, "disagree": 0, "too_close_to_tell": 1}, "mean_difference": -0.07, "mean_absolute_difference_as_percent_of_the_mean_size": 0.7, "mean_absolute_difference_in_changes_between_members_as_percent_of_their_mean_size": 26.4}, "B2GP-PLYP-D3(BJ) against ωB97M-V": {"on_each_member's_sign": {"agree": 3, "disagree": 0}, "on_each_pair's_order": {"agree": 2, "disagree": 0, "too_close_to_tell": 1}, "mean_difference": -0.0433, "mean_absolute_difference_as_percent_of_the_mean_size": 1.3, "mean_absolute_difference_in_changes_between_members_as_percent_of_their_mean_size": 69.8}, "CCSD(T) against ωB97M-V": {"on_each_member's_sign": {"agree": 3, "disagree": 0}, "on_each_pair's_order": {"agree": 2, "disagree": 0, "too_close_to_tell": 1}, "mean_difference": 0.103, "mean_absolute_difference_as_percent_of_the_mean_size": 1.3, "mean_absolute_difference_in_changes_between_members_as_percent_of_their_mean_size": 75.5}}}, {"quantity": "the threshold at 0 K of dissociative attachment, with the electron on what remains, in eV", "methods_and_checks": ["A threshold is the least energy that an electron has to bring for the parts at rest, with no barrier or resonance calculated, and a negative one means that the step gives out energy. Single points in PySCF, in a triple-zeta basis with diffuse functions (quadruple zeta for CCSD(T)), on ωB97X-D3(BJ) structures, with a shared spin–orbit shift and, unless the value is vertical, zero-point energy. A member may never have been made. Each ion has the lowest form that any start reached. Other isomers weren't searched for, and may lie lower. Thresholds of attachment aren't checked against measurements."], "members": [{"member": "e⁻ + Te(OH)2 → Te(OH)⁻ + OH", "ωB97M-V": 1.04, "PBE0-D3(BJ)": 1.02, "r²SCAN-D4": 1.05, "B2GP-PLYP-D3(BJ)": 1.07, "CCSD(T)": 1.09}, {"member": "e⁻ + TeO(OH)2 → TeO(OH)⁻ + OH", "ωB97M-V": 1.47, "PBE0-D3(BJ)": 1.47, "r²SCAN-D4": 1.55, "B2GP-PLYP-D3(BJ)": 1.5, "CCSD(T)": 1.57}, {"member": "e⁻ + TeO2(OH)2 → TeO2(OH)⁻ + OH", "ωB97M-V": -1.3, "PBE0-D3(BJ)": -1.25, "r²SCAN-D4": -1.22, "B2GP-PLYP-D3(BJ)": -1.3, "CCSD(T)": -1.13}], "agreement": {"margin": 0.05, "all methods": {"on_each_member's_sign": {"agree": 3, "disagree": 0}, "on_each_pair's_order": {"agree": 3, "disagree": 0}}, "PBE0-D3(BJ) against ωB97M-V": {"on_each_member's_sign": {"agree": 3, "disagree": 0}, "on_each_pair's_order": {"agree": 3, "disagree": 0}, "mean_difference": 0.01, "mean_absolute_difference_as_percent_of_the_mean_size": 1.8, "mean_absolute_difference_in_changes_between_members_as_percent_of_their_mean_size": 2.5}, "r²SCAN-D4 against ωB97M-V": {"on_each_member's_sign": {"agree": 3, "disagree": 0}, "on_each_pair's_order": {"agree": 3, "disagree": 0}, "mean_difference": 0.0567, "mean_absolute_difference_as_percent_of_the_mean_size": 4.5, "mean_absolute_difference_in_changes_between_members_as_percent_of_their_mean_size": 2.5}, "B2GP-PLYP-D3(BJ) against ωB97M-V": {"on_each_member's_sign": {"agree": 3, "disagree": 0}, "on_each_pair's_order": {"agree": 3, "disagree": 0}, "mean_difference": 0.02, "mean_absolute_difference_as_percent_of_the_mean_size": 1.6, "mean_absolute_difference_in_changes_between_members_as_percent_of_their_mean_size": 1.1}, "CCSD(T) against ωB97M-V": {"on_each_member's_sign": {"agree": 3, "disagree": 0}, "on_each_pair's_order": {"agree": 3, "disagree": 0}, "mean_difference": 0.107, "mean_absolute_difference_as_percent_of_the_mean_size": 8.4, "mean_absolute_difference_in_changes_between_members_as_percent_of_their_mean_size": 4.3}}}]}